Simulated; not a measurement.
{"formula": "Sc4AgAl12", "space_group": "Im-3m", "property": "electric field gradients and quadrupole couplings", "method": {"name": "r²SCAN", "program": "dft", "known_error": "In our tests on 74 crystals, 83 quadrupole couplings of various elements lay typically 10% from the measured ones, and within 25% four times in five, though small ones can be far off."}, "notes": ["The gradients are for atoms at rest. Vzz is the tensor's principal value of largest size. A coupling is the size of eQVzz/h, for the isotope's tabulated quadrupole moment Q (Stone, IAEA, INDC(NDS)-0833, 2021). A site's number counts its element's sites in the structure's order."], "caution": "Some of these results are doubtful; see the notes after them.", "values": {"sites": {"Sc": {"Vzz_1e21_V_per_m2": 2.59, "asymmetry": 0.0, "isotope": "45Sc", "quadrupole_coupling_size_MHz": 13.8, "highest_NQR_line_MHz": 2.96}, "Ag": {"Vzz_1e21_V_per_m2": 0.0}, "Al1": {"Vzz_1e21_V_per_m2": 1.34, "asymmetry": 0.0, "Vzz_axis": "along ⟨100⟩", "isotope": "27Al", "quadrupole_coupling_size_MHz": 4.74, "highest_NQR_line_MHz": 1.42}, "Al2": {"Vzz_1e21_V_per_m2": 0.75, "asymmetry": 0.0, "Vzz_axis": "along ⟨100⟩ (towards a neighbouring Ag)", "isotope": "27Al", "quadrupole_coupling_size_MHz": 2.67, "highest_NQR_line_MHz": 0.802}}}, "structure": {"cell": {"a": 8.422}, "sites": [["Sc", "8c", 0.25, 0.25, 0.25], ["Ag", "2a", 0, 0, 0], ["Al", "12d", 0.25, 0, 0.5], ["Al", "12e", 0.2989, 0, 0]], "relaxed_in": "r²SCAN", "starting_structure": "a calculated one from the Alexandria database"}, "ground_state": {"method": "r²SCAN", "program": "dft", "energy_above_hull_meV_per_atom": 73, "magnetic_order": "none"}, "notes_on_the_results": {"notes": ["By Löwdin's projections, Al1's p orbital along the axis of Vzz holds 0.66 electrons, and the two across it 0.81 each on average; Al2's p orbital along the axis of Vzz holds 0.77 electrons, and the two across it 0.80 each on average. These counts move charge from anions to cations, so they compare only between sites with like neighbours, and to about 0.03 electron. In our tests an imbalance of under 0.2 electron followed the gradient poorly.", "At Sc, a coarser mesh of k-points may change the gradient by up to a quarter, or by 0.04 × 10²¹ V/m² where it is small."]}, "run_times": {"this_property": ["r²SCAN single point with electric field gradients (17 atoms, 9×9×9 k-mesh): 6 s on 16 vCPUs (AMD EPYC).", "r²SCAN single point with electric field gradients (17 atoms, 7×7×7 k-mesh): 9 s on 4 vCPUs (AMD EPYC).", "r²SCAN single point (17 atoms, 7×7×7 k-mesh): 12 s on 4 vCPUs (AMD EPYC).", "Together these used 3.0 vCPU-minutes."]}}